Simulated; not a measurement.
{"formula": "MnF2", "space_group": "Pnma", "property": "altermagnetism and spin splitting", "method": {"name": "r²SCAN+U (U = 1.7 eV on Mn)", "program": "dft", "known_error": "Its classing of a given order agreed with a second analysis for all 137 antiferromagnets in our tests, and r²SCAN overstated the largest splitting by 40% in the one metal that we set against photoemission (Yang et al., arXiv:2405.12575)."}, "notes": ["In the calculated order, spins are opposed in all of the Mn–Mn pairs at 3.43 Å and in none at 3.46 Å. The real crystal's pattern can be another.", "The remaining notes are on the crystal's structure and ground state.", "In our tests on five chlorides and bromides, the gap in r²SCAN with a U was up to 1.5 eV too narrow. We have tested no fluoride, whose gap may be several eV too narrow.", "r²SCAN+U can choose the wrong magnetic order, or give one to a crystal that really has none."], "caution": "The crystal's structure or ground state is in some doubt; see the notes after the results.", "structure": {"cell": {"a": 5.573, "b": 3.464, "c": 6.693}, "sites": [["Mn", "4c", 0.2439, 0.25, 0.1008], ["F", "4c", 0.1376, 0.25, 0.415], ["F", "4c", 0.5077, 0.25, 0.6551]], "relaxed_in": "r²SCAN+U (U = 1.7 eV on Mn)", "starting_structure": "a calculated one from the Materials Cloud three-dimensional crystals database, as copied in the data set Massive Atomic Diversity"}, "values": {"is_altermagnet": true, "largest_spin_moment_within_a_sphere_μB": 4.32, "wave_type": "d", "mean_splitting_in_the_top_1_eV_of_filled_states_eV": 0.009, "mean_splitting_in_the_bottom_1_eV_of_empty_states_eV": 0.009, "largest_splitting_in_those_filled_states_eV": 0.074, "is_clearly_below_other_sorts_of_order": true, "best_other_order_less_best_altermagnet_meV_per_magnetic_atom": 1.2}, "measured": ["Measured on MnF2 (rutile, P42/mnm): ordered moment 5 μB (for Mn).", "Measured on MnF2 (P42/mnm): ordered moment 5.12 μB (for Mn, neutron powder diffraction)."], "ground_state": {"method": "r²SCAN+U", "program": "dft", "energy_above_hull_meV_per_atom": 57, "magnetic_order": "antiferromagnetic"}, "notes_on_the_results": {"notes": ["It is an altermagnet, of d-wave type. No translation or inversion takes one spin's atoms to the other's, but a twofold screw rotation does. So the two spins' bands are split, with a sign that changes across two surfaces through Γ. Of the orders that were searched, the best that isn't an altermagnet lies 1.2 meV per Mn higher. That compares the best order of each sort on the structure and k-points of the search's rougher runs, and so leaves out what each gains by relaxing. An order that alternates from cell to cell is no altermagnet. For each of the 7 distinct ways to double the cell, the one that is most like this order was also run, with no atom moved from this order's own relaxed structure. The lowest of those, which alternates across the (111) planes, lies 2.1 meV per Mn higher. The energy that is given for the best other order counts the lowest of the doubled cells too.", "The splittings leave out spin–orbit coupling, and are between each band and the same band of the other spin at its k-point. A mean splitting is over a mesh of 1,009 k-points that is skewed to keep off the planes where symmetry allows no splitting. The largest splitting found in the top 1 eV of the filled states is 0.074 eV, between −1.05 and −0.98 eV from the valence top, at a point near k = (0.08, 0.05, 0.23). Bands are paired in order of energy, which understates a splitting where they cross. Here k is in the reciprocal axes of the conventional cell.", "The remaining notes are on the crystal's structure and ground state.", "The crystal lies 57 meV per atom above another structure of this formula, a measured one (COD 9007535) in space group P4_2/mnm."]}, "run_times": {"this_property": ["r²SCAN+U single point with band energies (12 atoms, 280 k-points, bands at 504 k-points, spin-polarised): 21 s on 16 vCPUs (AMD EPYC).", "r²SCAN+U single point, 8 runs (spin-polarised): from 7 s (12 atoms, 192 k-points) to 18 s (24 atoms, 96 k-points) on 16 vCPUs (AMD EPYC), summing to 1.7 min.", "Together these used 33 vCPU-minutes."]}}